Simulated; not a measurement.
{"formula": "Ni4Ge3Si", "space_group": "P2_1/m", "property": "a calculation that gave no result", "of": {"calculation": "a search for hops in a learned potential", "settings": {"ion": "Ni", "by": "vacancy"}}, "method": {"name": "a search for hops in a learned potential, for the crystal as relaxed in r²SCAN", "program": "UPET 0.3.1, and the DFT code"}, "structure": {"cell": {"a": 5.28, "b": 3.406, "c": 11.514, "beta": 90.03}, "sites": [["Ni", "2e", 0.001, 0.25, 0.0984], ["Ni", "2e", 0.482, 0.25, 0.1567], ["Ni", "2e", 0.502, 0.25, 0.6577], ["Ni", "2e", 0.9933, 0.25, 0.5986], ["Ge", "2e", 0.3103, 0.25, 0.4579], ["Ge", "2e", 0.3122, 0.25, 0.9554], ["Ge", "2e", 0.8114, 0.25, 0.2903], ["Si", "2e", 0.8144, 0.25, 0.7921]], "relaxed_in": "r²SCAN", "starting_structure": "an ordered model of a disordered alloy, made by putting other elements into a structure from the Materials Project or the Crystallography Open Database and relaxing it with the learned potential PET-OMat"}, "ground_state": {"method": "r²SCAN", "program": "dft", "energy_above_hull_meV_per_atom": 21, "magnetic_order": "none"}, "notes_on_the_results": {"notes": ["No barrier is given for Ni by vacancies, since the search in the learned potential failed to reach the saddle of a hop that may decide the barrier, and a second search, in PET-OMat, gave no sound path either. So DFT had no sound path to calculate. The search ran in the learned potential PET-MAD, in a supercell of 64 atoms that repeats every 8.6 Å, with the crystal's lattice held. The vacancy and its saddles were then relaxed again in a cell of 256 atoms (15.6 Å), whose energies are given. The vacancy is lowest at Ni4. It is 0.22 eV higher at Ni3, 0.26 eV higher at Ni1 and 0.28 eV higher at Ni2. Energies are counted from the vacancy's lowest form. The vacancy's lowest hops are one from Ni4 to Ni3, of 2.68 Å in the ac plane, with its saddle at 1.93 eV in the smaller cell; one from Ni4 to Ni4, of 2.84 Å, at 2.02 eV in the smaller cell; one from Ni1 to Ni2, of 2.63 Å in the ac plane, at 2.10 eV; one from Ni1 to Ni1, of 2.83 Å, at 2.13 eV; one from Ni1 to Ni1, of 3.41 Å along b, at 2.25 eV. A saddle that is given only for the smaller cell couldn't be followed into the larger. Of 14 candidate hops, 13 were followed to a saddle. As the potential relaxes them, without DFT, the hops that it followed to a saddle cross the crystal along b at 2.02 eV, which is at best an upper limit. That figure doesn't count as a value. Halfway along, and roughly relaxed by the potential in the smaller cell, one hop whose saddle wasn't reached lies at 1.41 eV. The search broke down there, so that is no result. Its band had its highest image at 1.92 eV when given up, which is no result either. The search was then repeated with PET-OMat as the potential. As the potential relaxes them, without DFT, the hops that it followed to a saddle cross the crystal along b at 1.59 eV, which fails a check and may be far off. That figure doesn't count as a value. Every barrier, place, length and energy here, but the perfect crystal's, comes from structures that the learned potential relaxed and DFT didn't. Fixed settings of the search for hops, unless a run says otherwise: BFGS relaxes the defect's forms to 0.015 eV/Å or for 150 steps, whichever comes first. Each hop is first relaxed halfway along, in up to 5 of the roomiest ways past the atoms in between. Only hops that may bear on a barrier, and a few more, get a band, by one of those ways. Another way gets one only if its middle lies below that band's top, so a lower way can be missed. A band starts with 5 to 9 images between its ends, and has springs of 1 eV/Å² and the improved tangent. FIRE moves it to 0.3 eV/Å or for 25 steps, and then, with its top image climbing and looser limits for the others, to 0.04 eV/Å or for 80 steps. A band that passes a resting place is split there. A top image that hasn't settled is then moved on its own, by BFGS. A hop is given up if its ends relax to other places, if over 0.12 eV/Å is left on its top image, or if an atom jumps over 2.2 Å between images. In a larger cell BFGS relaxes each form and saddle to 0.01 eV/Å or for 110 steps, with a saddle kept from moving along its band. Any band still running 120 minutes into the search is stopped, and so is any relaxation at 180 minutes. Within one search, any second potential only recalculates the energies, with no atom moved, and its figures aren't given here."]}, "run_times": {"this_calculation": ["The learned potential PET-MAD, relaxations and nudged elastic bands for a vacancy's hops, then single points of the smaller cell in PET-OMat (63 atoms, at least 13 paths, minima and saddles relaxed again with 255 atoms): 27 min on 16 vCPUs (Intel Xeon).", "The learned potential PET-OMat, relaxations and nudged elastic bands for a vacancy's hops, then single points of the smaller cell in PET-MAD (63 atoms, at least 14 paths, minima and saddles relaxed again with 255 atoms): 30 min on 16 vCPUs (AMD EPYC).", "Together these used 15 vCPU-hours."]}}